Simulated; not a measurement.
{"formula": "TiBe12", "space_group": "I4/mmm", "property": "relaxed structure and ground state", "method": {"name": "optB86b-vdW", "program": "VASP 6.6.1", "in_general": "The crystal is relaxed with density functional theory in VASP, a plane-wave PAW code, using optB86b-vdW, a nonlocal van der Waals functional, with spin. DFT starts from a learned potential's guess (PET-MAD or PET-OMat) where that lies near the starting structure, and from the starting structure too where the guess goes far. A few collinear magnetic orders are tried wherever a moment survives, and the relaxation keeps the starting symmetry unless such an order lowers it. All this is at 0 K, for perfectly ordered crystals, without zero-point energy, spin–orbit coupling or a Hubbard U. VASP gives the energies, forces and stresses, and our own optimiser moves the atoms and the cell, with the stress corrected for the finite cutoff."}, "values": {"volume_Å3_per_atom": 8.52, "density_g_per_cm3": 2.34, "formation_energy_eV_per_atom": -0.145, "band_gap_eV": 0.0, "magnetic_order": "none"}, "structure": {"cell": {"a": 7.318, "c": 4.136}, "sites": [["Ti", "2a", 0, 0, 0], ["Be", "8f", 0.25, 0.25, 0.25], ["Be", "8i", 0.3512, 0, 0], ["Be", "8j", 0.2827, 0.5, 0]], "relaxed_in": "optB86b-vdW", "starting_structure": "a calculated one from the Materials Project", "before_relaxation": {"space_group": "I4/mmm", "cell": {"a": 7.325, "c": 4.164}, "sites": [["Ti", "2a", 0, 0, 0], ["Be", "8f", 0.25, 0.25, 0.25], ["Be", "8i", 0.3508, 0, 0], ["Be", "8j", 0.2829, 0.5, 0]]}}, "notes_on_the_results": {"notes": ["Relaxed TiBe₁₂: space group I4/mmm, 13 atoms in the primitive cell, 8.52 Å³ per atom, 2.34 g/cm³", "Neighbours: Ti has 20 Be (4 at 2.57, 8 at 2.61 and 8 at 2.79 Å). Be1 has 10 Be (2 at 2.07, 4 at 2.12 and 4 at 2.23 Å) and 2 Ti at 2.79 Å [icosahedron]. Be2 has 13 Be at 2.18 to 2.58 Å and 1 Ti at 2.57 Å. Be3 has 10 Be at 2.12 to 2.34 Å and 2 Ti at 2.61 Å [distorted icosahedron].", "Formation energy: −0.145 eV per atom, from ω-Ti (space group P6/mmm; optB86b-vdW puts this form 11 meV per atom lower than hcp Ti) and hcp Be (space group P6_3/mmc).", "Magnetism: no moments survive from a start with parallel spins.", "Band gap (optB86b-vdW): none, so it is a metal. The density of states at the Fermi level, averaged over about 0.1 eV, is 0.23 per eV per atom."]}, "run_times": {"this_calculation": ["VASP, optB86b-vdW single point, 2 runs (13 atoms): 33 s (45 k-points, spin-polarised, light settings) and 68 s (500 k-points) on 16 vCPUs (AMD EPYC).", "The learned potential PET-OMat, finite-difference Hessian to precondition DFT's relaxation (13 atoms): 9 s on 4 vCPUs (AMD EPYC).", "VASP, optB86b-vdW relaxation (13 atoms, 160 k-points, 4 steps): 1.9 min on 16 vCPUs (AMD EPYC).", "VASP, optB86b-vdW single point with band energies (13 atoms, 384 k-points, bands at 129 k-points): 95 s on 16 vCPUs (AMD EPYC).", "Together these used 84 vCPU-minutes."]}}